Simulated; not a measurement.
{"formula": "Na3Li3MnBr8", "space_group": "R-3m", "property": "relaxed structure and formation energy", "method": {"name": "r²SCAN+U+rVV10 (U = 1.7 eV on Mn)", "program": "dft", "known_error": "On oxides and halides with a U in our tests, it missed measured formation enthalpies by 0.03 eV per atom and volumes by 2% on average. Its competing phases and elements may have used any of our builds. Put on one zero, their energies agreed within 0.13 meV per atom in nine of ten, but about one magnetic run in fifty ended in another state."}, "notes": ["A learned potential took the relaxation's first steps, and DFT finished it. No distortion of lower symmetry was looked for, except any that an order of spins or orbitals brings, so the crystal may be unstable against one.", "The hull is built from a list of measured and predicted phases of these elements, in the same method. Most of those were relaxed by a learned potential and then loosely by DFT, which in a few left the potential's cell as it was.", "The energies of the metals with a U, and of O₂, F₂ and Cl₂, each have a shift that is fitted to measured formation enthalpies.", "A label such as Br1 counts that element's sites, in the structure's order.", "The formation energy is relative to bcc Na, bcc Li, Mn's fitted energy and solid Br₂.", "Our list of phases has no other structure of this formula, so none was compared.", "Its gap is called direct or indirect in the zone of the magnetic cell, which is twice as large as the crystal's primitive cell and folds its bands.", "In our tests on five chlorides and bromides, the gap in r²SCAN with a U was up to 1.5 eV too narrow.", "r²SCAN+U+rVV10 can choose the wrong magnetic order, or give one to a crystal that really has none."], "structure": {"cell": {"a": 7.9, "c": 20.032}, "sites": [["Na", "9d", 0.5, 0, 0.5], ["Li", "9e", 0.5, 0, 0], ["Mn", "3a", 0, 0, 0], ["Br", "6c", 0, 0, 0.2565], ["Br", "18h", 0.1645, 0.8355, 0.0756]], "relaxed_in": "r²SCAN+U+rVV10 (U = 1.7 eV on Mn)", "before_relaxation": {"source": "a calculated one from the Alexandria database", "space_group": "R-3m", "cell": {"a": 8.036, "c": 20.47}, "sites": [["Na", "9d", 0.5, 0, 0.5], ["Li", "9e", 0.5, 0, 0], ["Mn", "3a", 0, 0, 0], ["Br", "6c", 0, 0, 0.2571], ["Br", "18h", 0.1622, 0.8378, 0.0739]]}}, "values": {"formation_energy_eV_per_atom": -1.66, "energy_above_hull_meV_per_atom": 7, "band_gap_eV": 4.31, "gap_is_direct": true, "least_direct_gap_eV": 4.31, "density_g_per_cm3": 3.61, "volume_Å3_per_atom": 24.06, "magnetic_order": "antiferromagnetic", "kind_of_order_is_decided_in_this_method": true, "net_moment_μB_per_formula_unit": 0.0, "dimensions_of_bonding": 3, "is_polar": false, "nearest_neighbours_Å": {"Mn–Br": 2.71, "Li–Br": 2.75, "Na–Br": 2.9}, "neighbours": {"Na": "6 Br (2 at 2.90 and 4 at 2.91 Å) [NaBr₆ octahedron, angles 84 to 96°]", "Li": "6 Br at 2.75 Å [LiBr₆ octahedron, angles 87 to 93°]", "Mn": "6 Br at 2.71 Å [MnBr₆ octahedron]", "Br1": "3 Li at 2.75 Å and 3 Na at 2.90 Å", "Br2": "1 Mn at 2.71 Å, 2 Li at 2.75 Å and 2 Na at 2.91 Å"}, "shortest_distances_of_other_pairs_Å": {"Na–Na": 3.95, "Li–Li": 3.95, "Li–Mn": 3.95}, "lowest_mixture_of_other_formulas": [{"formula": "Li2MnBr4", "space_group": "Cmmm", "share_of_atoms": 0.467, "formation_energy_eV_per_atom": -1.532, "structure_is_from": "the Materials Project"}, {"formula": "NaBr", "space_group": "Fm-3m", "share_of_atoms": 0.4, "formation_energy_eV_per_atom": -1.8, "structure_is_from": "the Materials Project"}, {"formula": "LiBr", "space_group": "Fm-3m", "share_of_atoms": 0.133, "formation_energy_eV_per_atom": -1.736, "structure_is_from": "the Materials Project"}], "energy_above_that_mixture_meV_per_atom": 7}, "notes_on_the_results": {"notes": ["Through its 6 Br, Na shares edges with 4 Na, 4 Li and 2 Mn, and corners with 6 Li. Through its 6 Br, Li shares edges with 4 Na, 4 Li and 2 Mn, and corners with 6 Na. Through its 6 Br, Mn shares edges with 6 Na and 6 Li.", "The spins lie 7.9 Å or more apart and hardly couple, so they would be paramagnetic at all but the lowest temperatures.", "Occupations of the d shells' natural orbitals, out of 1 for each spin, with U = 1.7 eV on Mn: Mn, majority 1.00 × 5 and minority 0.10 × 2, 0.02 × 3."]}, "run_times": {"relaxation_and_ground_state": ["The learned potential PET-OMat, first guess at the structure, which DFT may not use (15 atoms): 11 s on 4 vCPUs (AMD EPYC).", "r²SCAN+U+rVV10 single point, 3 runs (15 atoms, spin-polarised): from 12 s (16 k-points, light settings) to 18 s (3×3×3 k-mesh) on 4 vCPUs (Intel Xeon), summing to 42 s.", "r²SCAN+U+rVV10 single point, 6 runs (spin-polarised): from 8 s (15 atoms, 128 k-points) to 41 s (30 atoms, 64 k-points) on 16 vCPUs, summing to 96 s.", "r²SCAN+U+rVV10 relaxation (15 atoms, 3×3×3 k-mesh, spin-polarised, 5 steps): 6 s on 16 vCPUs (AMD EPYC).", "r²SCAN+U+rVV10 single point with band energies, 2 runs (30 atoms, 64 k-points, spin-polarised): 57 s (bands at 19 k-points) and 87 s (bands at 59 k-points) on 16 vCPUs (Intel Xeon).", "Together these used 69 vCPU-minutes."]}}